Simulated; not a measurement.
{"material": "Cu₃Au(111) on Sc-ended ScB₂(11−21) (aluminium diboride structure)", "family": "metal films on borides", "design": {"metal": "Cu3Au(111)", "substrate": "ScB2(11-21):Sc"}, "interface": "Cu₃Au(111) on Sc-ended ScB₂(11−21) (aluminium diboride structure)", "metal_structure": "L1₂", "model": "A clean film on a clean face, at 0 K. It is strained to a common cell with at least six of its atoms to a layer, and never to a smaller one or a multiple of that, even where the two lattices match, so it usually meets the face at many different sites. The work of adhesion is the work to part them, or twice the metal's surface energy if that is less. The contact angle follows from it by the Young–Dupré equation.", "method": "r²SCAN+rVV10 with PAW at 450 eV, in the DFT code. The learned potential PET-MAD searched for the face's reconstruction and the film's placing, and DFT relaxed the lowest that it found, with the ceramic's lower half held and the film's outer layers rigid. There is no dipole correction. Each material's crystal and surface energy, and an insulator's band edges, were calculated once beforehand, and aren't among this design's timed runs.", "check_against_measurements": {"summary": "The work of adhesion was compared with published wetting, mostly read at second hand (Samsonov 1973, Passerone 2006 and 2007, and others). Nearly all is of liquid drops, whose works were divided by 0.78, the median ratio of the liquids' measured tensions to the calculated surface energies. On 18 pairs, changes were 1.21 J/m² off, against 1.36 for predicting none. All 18 were calculated to wet fully, though 13 were measured at over 90°, perhaps on oxidised faces. Each value is then twice the metal's surface energy, whatever the substrate. With one disputed pair, Cu on TiB₂, the method is no better than predicting no change. The height is unchecked. Those pairs are all on TiB₂, ZrB₂ and HfB₂, so the other borides are unchecked, as are films of Sb, Bi and compounds.", "properties": {"work of adhesion": {"bar": "missed, with an error in a change of 1.21 J/m² where at most 0.45 was allowed, and 55% of signs right where 80% were needed", "least_change_taken_as_resolved": "1.3 J/m²"}}}, "known_limit": "The work to part is the strained film's, while the metal's surface energy is the unstrained one. The contact angle, the cap on the work of adhesion and any interface energy therefore mix the two, and may be biased where the strain changes the film's area by over 5%, as it does in this cell. The size of that bias wasn't calculated.", "warnings": ["This face's ending names its highest atoms, or an ionic crystal's highest cation, which needn't make up its whole outer plane.", "The film is perfectly ordered, and none of its elements is let gather at a face. Its contact angle is only formal."], "caution": "Some of these results are doubtful; see the notes after them.", "work_of_adhesion_J_per_m2": 2.57, "work_to_part_J_per_m2": 2.57, "work_to_part_before_sides_relax_J_per_m2": 3.6, "work_to_part_by_PET_MAD_J_per_m2": 2.1, "given_back_as_sides_relax_J_per_m2": {"film": 0.95, "ceramic": 0.07}, "contact_angle_degrees": 55, "metal_surface_energy_J_per_m2": 1.63, "ceramic_surface_energy_mean_of_both_faces_J_per_m2": 3.21, "first_layer_above_highest_ceramic_atom_angstrom": 1.37, "first_layer_to_nearest_ceramic_atom": {"Au–B": {"least_angstrom": 2.4, "mean_angstrom": 2.78, "film_atoms": 5, "film_atoms_near_the_least": 4, "near_means_within_angstrom": 0.35}, "Au–Sc": {"least_angstrom": 2.57, "mean_angstrom": 2.74, "film_atoms": 5, "film_atoms_near_the_least": 5, "near_means_within_angstrom": 0.35}, "Cu–B": {"least_angstrom": 2.09, "mean_angstrom": 2.52, "film_atoms": 15, "film_atoms_near_the_least": 12, "near_means_within_angstrom": 0.35}, "Cu–Sc": {"least_angstrom": 2.44, "mean_angstrom": 2.65, "film_atoms": 15, "film_atoms_near_the_least": 14, "near_means_within_angstrom": 0.35}}, "in_the_top_angstrom_of_a_cell_of_the_bare_face": "1 Sc and 2 B", "area_angstrom2": 125.7, "film_principal_strains": [0.0361, 0.0144], "angle_as_laid_between_film_shortest_in_plane_bond_and_face_shortest_repeat_degrees": 19.5, "k_mesh": [3, 2, 1], "crystals": ["ScB₂ is indexed in P6/mmm, with a = 3.139 Å, c = 3.518 Å, as DFT relaxed it. It started from the Crystallography Open Database's entry 1510831, which PET-MAD relaxed first.", "Cu₃Au is indexed in Pm-3m, with a = 3.716 Å, as DFT relaxed it. It started from the Crystallography Open Database's entry 9013496, which PET-MAD relaxed first."], "structure_relaxed_by_PET_MAD": {"cell_angstrom": [[9.43, 0.0, 0.0], [-4.692, 13.328, 0.0], [0.0, 0.0, 26.638]], "elements": ["B", "B", "B", "B", "B", "B", "B", "B", "B", "B", "B", "B", "Sc", "Sc", "Sc", "Sc", "Sc", "Sc", "B", "B", "B", "B", "B", "B", "B", "B", "B", "B", "B", "B", "Sc", "Sc", "Sc", "Sc", "Sc", "Sc", "B", "B", "B", "B", "B", "B", "B", "B", "B", "B", "B", "B", "Sc", "Sc", "Sc", "Sc", "Sc", "Sc", "B", "B", "B", "B", "B", "B", "B", "B", "B", "B", "B", "B", "Sc", "Sc", "Sc", "Sc", "Sc", "Sc", "B", "B", "B", "B", "B", "B", "B", "B", "B", "B", "B", "B", "Sc", "Sc", "Sc", "Sc", "Sc", "Sc", "B", "B", "B", "B", "B", "B", "B", "B", "B", "B", "B", "B", "Sc", "Sc", "Sc", "Sc", "Sc", "Sc", "Cu", "Cu", "Cu", "Cu", "Cu", "Cu", "Cu", "Cu", "Cu", "Cu", "Cu", "Cu", "Cu", "Cu", "Cu", "Au", "Au", "Au", "Au", "Au", "Cu", "Cu", "Cu", "Cu", "Cu", "Cu", "Cu", "Cu", "Cu", "Cu", "Cu", "Cu", "Cu", "Cu", "Cu", "Au", "Au", "Au", "Au", "Au", "Cu", "Cu", "Cu", "Cu", "Cu", "Cu", "Cu", "Cu", "Cu", "Cu", "Cu", "Cu", "Cu", "Cu", "Cu", "Au", "Au", "Au", "Au", "Au", "Cu", "Cu", "Cu", "Cu", "Cu", "Cu", "Cu", "Cu", "Cu", "Cu", "Cu", "Cu", "Cu", "Cu", "Cu", "Au", "Au", "Au", "Au", "Au"], "positions_angstrom": [[2.044, 9.039, 5.5], [3.6, 0.154, 5.5], [5.18, 4.597, 5.5], [-2.671, 9.039, 5.5], [8.315, 0.154, 5.5], [0.465, 4.597, 5.5], [-0.206, 12.228, 5.5], [1.35, 3.343, 5.5], [2.93, 7.785, 5.5], [4.509, 12.228, 5.5], [6.065, 3.343, 5.5], [-1.785, 7.785, 5.5], [-0.422, 9.686, 5.827], [1.134, 0.801, 5.827], [2.713, 5.244, 5.827], [4.293, 9.686, 5.827], [5.849, 0.801, 5.827], [7.428, 5.244, 5.827], [0.798, 11.642, 6.68], [2.354, 2.756, 6.68], [3.934, 7.199, 6.68], [-3.917, 11.642, 6.68], [7.069, 2.756, 6.68], [-0.781, 7.199, 6.68], [1.829, 10.182, 6.68], [3.385, 1.297, 6.68], [4.964, 5.739, 6.68], [-2.886, 10.182, 6.68], [8.1, 1.297, 6.68], [0.25, 5.739, 6.68], [3.122, 12.187, 7.423], [4.678, 3.302, 7.423], [6.257, 7.745, 7.423], [-1.593, 12.187, 7.423], [-0.037, 3.302, 7.423], [1.542, 7.745, 7.423], [2.906, 9.803, 8.109], [4.462, 0.918, 8.109], [6.042, 5.36, 8.109], [-1.809, 9.803, 8.109], [-0.253, 0.918, 8.109], [1.326, 5.36, 8.109], [0.803, 12.783, 8.108], [2.359, 3.898, 8.108], [3.938, 8.341, 8.108], [-3.912, 12.783, 8.108], [7.074, 3.898, 8.108], [-0.777, 8.341, 8.108], [0.534, 10.36, 8.812], [2.09, 1.475, 8.812], [3.67, 5.918, 8.812], [5.249, 10.36, 8.812], [6.805, 1.475, 8.812], [-1.045, 5.918, 8.812], [1.848, 12.385, 9.557], [3.403, 3.508, 9.549], [4.964, 7.941, 9.56], [-2.869, 12.392, 9.545], [8.117, 3.505, 9.539], [0.264, 7.946, 9.54], [2.88, 10.907, 9.549], [4.443, 2.03, 9.55], [6.012, 6.476, 9.55], [-1.83, 10.921, 9.53], [-0.274, 2.03, 9.542], [1.304, 6.472, 9.555], [4.205, 12.943, 10.245], [5.758, 4.066, 10.247], [-2.111, 8.518, 10.234], [-0.504, 12.957, 10.233], [1.053, 4.068, 10.244], [2.624, 8.507, 10.265], [-0.785, 10.551, 10.941], [0.762, 1.652, 10.972], [2.334, 6.095, 11.012], [3.918, 10.512, 11.0], [5.473, 1.638, 11.002], [7.039, 6.112, 10.969], [0.258, 9.057, 10.955], [1.814, 0.157, 10.987], [3.394, 4.612, 10.986], [4.933, 9.043, 11.021], [6.524, 0.151, 11.016], [-1.314, 4.619, 10.954], [1.578, 11.089, 11.751], [3.097, 2.18, 11.716], [4.682, 6.651, 11.788], [-3.152, 11.096, 11.721], [7.816, 2.177, 11.704], [-0.027, 6.641, 11.734], [2.957, 13.074, 12.387], [4.464, 4.19, 12.366], [6.009, 8.68, 12.358], [-1.764, 13.083, 12.363], [-0.247, 4.176, 12.292], [1.295, 8.64, 12.322], [3.907, 11.661, 12.283], [5.433, 2.796, 12.333], [-2.387, 7.273, 12.324], [-0.812, 11.694, 12.263], [0.719, 2.805, 12.342], [2.286, 7.246, 12.395], [-1.066, 9.278, 12.974], [0.557, 0.434, 13.048], [2.188, 4.79, 13.111], [3.582, 9.194, 13.27], [5.235, 0.379, 13.106], [6.884, 4.834, 12.998], [8.755, 2.994, 14.064], [-1.738, 13.992, 14.525], [-1.525, 9.259, 15.376], [4.733, 5.106, 14.376], [3.328, 11.664, 14.291], [-1.425, 6.995, 14.267], [3.84, 2.903, 14.173], [-1.334, 11.625, 14.336], [3.071, 6.839, 14.717], [3.142, 14.024, 14.546], [7.224, 4.865, 15.464], [1.539, 2.574, 14.697], [5.918, 10.12, 14.292], [0.946, 7.674, 14.208], [1.252, 12.621, 15.252], [0.294, 5.236, 14.81], [6.243, 2.602, 14.608], [1.082, 10.201, 14.545], [5.578, 7.541, 14.603], [-3.802, 12.474, 15.252], [1.676, 3.586, 16.882], [1.62, 14.304, 16.901], [1.844, 8.7, 16.636], [6.237, 6.268, 16.988], [-2.519, 11.04, 16.73], [1.736, 6.169, 16.788], [6.243, 3.398, 17.042], [1.917, 11.245, 16.991], [-3.156, 8.665, 16.996], [-3.022, 14.296, 16.836], [-0.495, 4.78, 17.125], [3.963, 2.171, 16.591], [-0.195, 10.169, 17.018], [4.052, 7.501, 16.857], [3.765, 12.92, 16.811], [3.988, 4.804, 16.779], [-0.667, 2.199, 16.656], [4.2, 10.168, 16.559], [-0.62, 7.418, 16.821], [-0.708, 12.884, 16.813], [0.134, 6.133, 18.993], [4.845, 3.468, 18.993], [0.144, 11.464, 18.993], [4.854, 8.799, 18.993], [-4.566, 14.13, 18.993], [0.13, 3.468, 18.993], [0.148, 14.13, 18.993], [0.139, 8.799, 18.993], [4.85, 6.133, 18.993], [4.859, 11.464, 18.993], [2.49, 4.8, 18.993], [7.2, 2.135, 18.993], [2.499, 10.132, 18.993], [-2.221, 7.466, 18.993], [-2.211, 12.797, 18.993], [7.205, 4.8, 18.993], [2.485, 2.135, 18.993], [-2.216, 10.132, 18.993], [2.494, 7.466, 18.993], [2.504, 12.797, 18.993], [7.988, 3.468, 21.138], [-1.423, 14.13, 21.138], [-1.432, 8.799, 21.138], [3.278, 6.133, 21.138], [3.287, 11.464, 21.138], [-1.437, 6.133, 21.138], [3.273, 3.468, 21.138], [-1.428, 11.464, 21.138], [3.282, 8.799, 21.138], [3.292, 14.13, 21.138], [5.633, 4.8, 21.138], [0.913, 2.135, 21.138], [5.642, 10.132, 21.138], [0.923, 7.466, 21.138], [0.932, 12.797, 21.138], [0.918, 4.8, 21.138], [5.628, 2.135, 21.138], [0.927, 10.132, 21.138], [5.638, 7.466, 21.138], [-3.783, 12.797, 21.138]]}, "structure_relaxed_by_DFT": {"cell_angstrom": [[9.43, 0.0, 0.0], [-4.692, 13.328, 0.0], [0.0, 0.0, 26.638]], "elements": ["B", "B", "B", "B", "B", "B", "B", "B", "B", "B", "B", "B", "Sc", "Sc", "Sc", "Sc", "Sc", "Sc", "B", "B", "B", "B", "B", "B", "B", "B", "B", "B", "B", "B", "Sc", "Sc", "Sc", "Sc", "Sc", "Sc", "B", "B", "B", "B", "B", "B", "B", "B", "B", "B", "B", "B", "Sc", "Sc", "Sc", "Sc", "Sc", "Sc", "B", "B", "B", "B", "B", "B", "B", "B", "B", "B", "B", "B", "Sc", "Sc", "Sc", "Sc", "Sc", "Sc", "B", "B", "B", "B", "B", "B", "B", "B", "B", "B", "B", "B", "Sc", "Sc", "Sc", "Sc", "Sc", "Sc", "B", "B", "B", "B", "B", "B", "B", "B", "B", "B", "B", "B", "Sc", "Sc", "Sc", "Sc", "Sc", "Sc", "Cu", "Cu", "Cu", "Cu", "Cu", "Cu", "Cu", "Cu", "Cu", "Cu", "Cu", "Cu", "Cu", "Cu", "Cu", "Au", "Au", "Au", "Au", "Au", "Cu", "Cu", "Cu", "Cu", "Cu", "Cu", "Cu", "Cu", "Cu", "Cu", "Cu", "Cu", "Cu", "Cu", "Cu", "Au", "Au", "Au", "Au", "Au", "Cu", "Cu", "Cu", "Cu", "Cu", "Cu", "Cu", "Cu", "Cu", "Cu", "Cu", "Cu", "Cu", "Cu", "Cu", "Au", "Au", "Au", "Au", "Au", "Cu", "Cu", "Cu", "Cu", "Cu", "Cu", "Cu", "Cu", "Cu", "Cu", "Cu", "Cu", "Cu", "Cu", "Cu", "Au", "Au", "Au", "Au", "Au"], "positions_angstrom": [[2.044, 9.039, 5.5], [3.6, 0.154, 5.5], [5.18, 4.597, 5.5], [-2.671, 9.039, 5.5], [8.315, 0.154, 5.5], [0.465, 4.597, 5.5], [-0.206, 12.228, 5.5], [1.35, 3.343, 5.5], [2.93, 7.785, 5.5], [4.509, 12.228, 5.5], [6.065, 3.343, 5.5], [-1.785, 7.785, 5.5], [-0.422, 9.686, 5.827], [1.134, 0.801, 5.827], [2.713, 5.244, 5.827], [4.293, 9.686, 5.827], [5.849, 0.801, 5.827], [7.428, 5.244, 5.827], [0.798, 11.642, 6.68], [2.354, 2.756, 6.68], [3.934, 7.199, 6.68], [-3.917, 11.642, 6.68], [7.069, 2.756, 6.68], [-0.781, 7.199, 6.68], [1.829, 10.182, 6.68], [3.385, 1.297, 6.68], [4.964, 5.739, 6.68], [-2.886, 10.182, 6.68], [8.1, 1.297, 6.68], [0.25, 5.739, 6.68], [3.122, 12.187, 7.423], [4.678, 3.302, 7.423], [6.257, 7.745, 7.423], [-1.593, 12.187, 7.423], [-0.037, 3.302, 7.423], [1.542, 7.745, 7.423], [2.906, 9.803, 8.109], [4.462, 0.918, 8.109], [6.042, 5.36, 8.109], [-1.809, 9.803, 8.109], [-0.253, 0.918, 8.109], [1.326, 5.36, 8.109], [0.803, 12.783, 8.108], [2.359, 3.898, 8.108], [3.938, 8.341, 8.108], [-3.912, 12.783, 8.108], [7.074, 3.898, 8.108], [-0.777, 8.341, 8.108], [0.534, 10.36, 8.812], [2.09, 1.475, 8.812], [3.67, 5.918, 8.812], [5.249, 10.36, 8.812], [6.805, 1.475, 8.812], [-1.045, 5.918, 8.812], [1.843, 12.384, 9.546], [3.398, 3.507, 9.54], [4.961, 7.94, 9.548], [-2.872, 12.387, 9.534], [8.114, 3.505, 9.53], [0.26, 7.946, 9.532], [2.879, 10.903, 9.536], [4.44, 2.026, 9.542], [6.008, 6.469, 9.537], [-1.831, 10.915, 9.518], [-0.276, 2.026, 9.532], [1.3, 6.468, 9.547], [4.205, 12.942, 10.246], [5.757, 4.064, 10.249], [-2.114, 8.514, 10.234], [-0.503, 12.954, 10.233], [1.054, 4.066, 10.251], [2.621, 8.502, 10.269], [-0.782, 10.547, 10.937], [0.766, 1.65, 10.973], [2.338, 6.096, 11.014], [3.919, 10.513, 10.986], [5.478, 1.639, 10.999], [7.049, 6.116, 10.966], [0.257, 9.059, 10.954], [1.819, 0.164, 10.981], [3.397, 4.62, 10.984], [4.941, 9.049, 11.007], [6.53, 0.156, 11.012], [-1.315, 4.624, 10.958], [1.579, 11.091, 11.739], [3.107, 2.184, 11.713], [4.688, 6.658, 11.778], [-3.146, 11.099, 11.717], [7.822, 2.179, 11.7], [-0.019, 6.645, 11.735], [2.963, 13.089, 12.368], [4.467, 4.203, 12.349], [6.021, 8.695, 12.351], [-1.758, 13.102, 12.334], [-0.243, 4.182, 12.287], [1.296, 8.651, 12.322], [3.91, 11.662, 12.266], [5.439, 2.797, 12.329], [-2.372, 7.276, 12.312], [-0.812, 11.696, 12.251], [0.721, 2.797, 12.335], [2.3, 7.248, 12.392], [-1.049, 9.29, 12.96], [0.579, 0.43, 13.038], [2.21, 4.8, 13.095], [3.598, 9.224, 13.227], [5.245, 0.377, 13.097], [6.895, 4.84, 12.994], [8.75, 2.992, 14.062], [-1.73, 13.998, 14.476], [-1.518, 9.244, 15.351], [4.739, 5.126, 14.362], [3.355, 11.657, 14.281], [-1.462, 6.997, 14.262], [3.854, 2.925, 14.166], [-1.321, 11.618, 14.322], [3.056, 6.868, 14.612], [3.136, 14.022, 14.459], [7.252, 4.83, 15.458], [1.546, 2.578, 14.614], [5.932, 10.137, 14.286], [0.902, 7.706, 14.241], [1.28, 12.629, 15.244], [0.278, 5.244, 14.74], [6.249, 2.601, 14.583], [1.111, 10.215, 14.517], [5.551, 7.571, 14.565], [-3.803, 12.502, 15.262], [1.693, 3.586, 16.806], [1.587, 14.327, 16.868], [1.837, 8.704, 16.626], [6.236, 6.274, 16.912], [-2.504, 11.018, 16.663], [1.75, 6.172, 16.71], [6.23, 3.4, 17.002], [1.907, 11.214, 16.943], [-3.163, 8.659, 16.944], [-3.02, 14.346, 16.78], [-0.45, 4.779, 17.072], [3.968, 2.18, 16.553], [-0.202, 10.177, 16.965], [4.041, 7.504, 16.786], [3.666, 12.936, 16.7], [3.992, 4.806, 16.742], [-0.677, 2.206, 16.603], [4.208, 10.181, 16.516], [-0.614, 7.406, 16.767], [-0.726, 12.898, 16.752], [0.142, 6.129, 18.926], [4.852, 3.463, 18.926], [0.151, 11.46, 18.926], [4.861, 8.794, 18.926], [-4.559, 14.125, 18.926], [0.137, 3.463, 18.926], [0.156, 14.125, 18.926], [0.146, 8.794, 18.926], [4.857, 6.129, 18.926], [4.866, 11.46, 18.926], [2.497, 4.796, 18.926], [7.207, 2.13, 18.926], [2.506, 10.127, 18.926], [-2.213, 7.461, 18.926], [-2.204, 12.792, 18.926], [7.212, 4.796, 18.926], [2.492, 2.13, 18.926], [-2.209, 10.127, 18.926], [2.502, 7.461, 18.926], [2.511, 12.792, 18.926], [7.995, 3.463, 21.072], [-1.416, 14.125, 21.072], [-1.425, 8.794, 21.072], [3.285, 6.129, 21.072], [3.294, 11.46, 21.072], [-1.43, 6.129, 21.072], [3.28, 3.463, 21.072], [-1.42, 11.46, 21.072], [3.29, 8.794, 21.072], [3.299, 14.125, 21.072], [5.64, 4.796, 21.072], [0.921, 2.13, 21.072], [5.65, 10.127, 21.072], [0.93, 7.462, 21.072], [0.939, 12.792, 21.072], [0.925, 4.796, 21.072], [5.636, 2.13, 21.072], [0.935, 10.127, 21.072], [5.645, 7.461, 21.072], [-3.776, 12.792, 21.072]]}, "notes_on_the_results": {"warnings": ["The first layer's atoms have moved sideways against one another by 0.8 Å in rms, so that layer has turned or rearranged under the rest of the film, and the results are for that structure. In PET-MAD this placing takes 2.10 J/m² to part, against a median of 2.06 for all 16.", "Relaxed from where they part, the two sides would give 2.79 J/m². The work to part is less, since a side lies lower when it's relaxed as it was first made."]}, "run_times": ["search of a film's placings with PET-MAD (188 atoms): 222 s on 16 vCPUs (AMD EPYC).", "r²SCAN+rVV10 relaxation of a slab, 5 runs (80 to 188 atoms): 78 to 1,807 s each on 16 vCPUs (AMD EPYC, Intel Xeon)."]}